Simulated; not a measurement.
{"formula": "LaPb3", "space_group": "Pm-3m", "property": "electric field gradients and quadrupole couplings", "method": {"name": "r²SCAN", "program": "dft", "known_error": "In our tests on 74 crystals, 83 quadrupole couplings of various elements lay typically 10% from the measured ones, and within 25% four times in five, though small ones can be far off."}, "notes": ["The gradients are for atoms at rest. Vzz is the tensor's principal value of largest size.", "Spin–orbit coupling is left out, which can move the gradients at and beside Pb. In our tests it moved some heavy elements' by next to nothing, and Bi's in Bi₂Se₃ by over half.", "We haven't compared a gradient at Pb with measurement, so the known error doesn't cover it."], "caution": "The crystal's structure or ground state is in some doubt; see the notes after the results.", "values": {"sites": {"La": {"Vzz_1e21_V_per_m2": 0.0}, "Pb": {"Vzz_1e21_V_per_m2": 39.3, "asymmetry": 0.0, "Vzz_axis": "along ⟨100⟩"}}}, "structure": {"cell": {"a": 4.948}, "sites": [["La", "1a", 0, 0, 0], ["Pb", "3c", 0, 0.5, 0.5]], "relaxed_in": "r²SCAN", "starting_structure": "a measured one from the Crystallography Open Database"}, "ground_state": {"method": "r²SCAN", "program": "dft", "energy_above_hull_meV_per_atom": 0, "magnetic_order": "none"}, "notes_on_the_results": {"notes": ["Among the atoms of Pb, Vzz lies along 3 different directions.", "By Löwdin's projections, Pb's p orbital along the axis of Vzz holds 0.68 electrons, and the two across it 0.87 each on average. These counts move charge from anions to cations, so they compare only between sites with like neighbours, and to about 0.03 electron. In our tests an imbalance of under 0.2 electron followed the gradient poorly.", "The remaining notes are on the crystal's structure and ground state.", "Spin–orbit coupling takes the ground state's density of states at the Fermi level from 0.74 to 0.94 per eV per atom. So large a change may come from a sharp peak, and is then unreliable."]}, "run_times": {"this_property": ["r²SCAN single point with electric field gradients, 2 runs (4 atoms): 13 s (3,456 k-points) and 23 s (8,788 k-points) on 4 vCPUs (AMD EPYC).", "r²SCAN single point (4 atoms, 2,048 k-points): 9 s on 4 vCPUs (AMD EPYC).", "Together these used 3.0 vCPU-minutes."]}}